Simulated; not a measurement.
{"formula": "Ag3NSeO3", "space_group": "R3c", "property": "point defect", "of": {"defect": "Ni on Ag's site"}, "method": {"name": "DD-RSH-CAM supercell at one k-point, with the atoms held where r²SCAN left them after a search in PBEsol, and corrected for its size", "program": "VASP 6.6.1, with our DFT code for the band gap and the permittivities, and pydefect 0.10.1 for the correction", "known_error": "Only four levels of V to Ni in semiconductors were checked, which were 0.5 eV from measured ones on average and up to 1.2."}, "notes": ["Charges from +3 to −1 were calculated, in a supercell of 64 atoms whose images lie 10.5 Å apart. There, at one mean-value k-point, away from Γ, VASP relaxed 30 defect structures with PBEsol, and then, with r²SCAN, the best at each charge that the defect held. A relaxation stops, often at its first step in the second functional, once it is predicted to gain under 4 meV more in the first or 8 meV in the second, and that gain is counted. One that runs out of steps may have up to 50 meV left. The size correction (after Kumagai and Oba) uses a static permittivity of 8.1 to 10.6 by axis.", "VASP then ran DD-RSH-CAM on three of the defect's structures and on the perfect cell, with the atoms held. Those are the states that were stable in r²SCAN or might become so, with any other spin that lay lowest in PBEsol but that neither of the two could hold, and the hybrid hasn't tested any other charge. The valence-band top is the perfect cell's highest level, moved by r²SCAN's step from its k-point to the true top, and the gap of 2.6 eV is DD-RSH-CAM's by our DFT code. DD-RSH-CAM's share of exact exchange falls from 100% at short range to 20% at long range, which is the inverse of the crystal's electronic permittivity, and is half way between at 0.4 Å.", "Only the nearest neighbours are listed, so longer bonds may be left out.", "In our tests on nine oxides of Zn, Cd or main-group metals, DD-RSH-CAM's gap was always wider than the measured one, by 0.7 eV on average. So this gap may be too wide, and levels may lie nearer one edge or both than is given.", "The remaining notes are on the crystal's structure and ground state.", "r²SCAN puts Cu's and Ag's filled d levels too high, so such a compound's gap is typically 0.8 to 1.5 eV too narrow, and can close."], "caution": "Some of these results are doubtful; see the notes after them.", "structure": {"cell": {"a": 8.462, "c": 11.555}, "sites": [["Ag", "18b", 0.0609, 0.2614, 0], ["N", "6a", 0, 0, 0.068], ["Se", "6a", 0, 0, 0.2174], ["O", "18b", 0.0733, 0.2086, 0.2726]], "relaxed_in": "r²SCAN", "starting_structure": "a measured one from the Crystallography Open Database"}, "values": {"host_band_gap_eV": 2.58, "stable_charges": [1, 0], "further_charges_may_be_stable": true, "transition_levels": [{"charges": "+1/0", "above_valence_band_eV": null, "below_conduction_band_eV": null}]}, "ground_state": {"method": "r²SCAN", "program": "our DFT code", "energy_above_hull_meV_per_atom": 327, "magnetic_order": "none"}, "notes_on_the_results": {"notes": ["As the Fermi level rises through the gap, the defect's charge goes from +1 to 0. (+1/0) isn't settled: at a charge of 0, a further electron may well be held like the one before it, but this method can't show by how much. It isn't known whether the defect can turn negative.", "Counting from the valence-band top, the study from r²SCAN's energies, in HSE06's gap of 1.9 eV, has (+1/0) at 1.37 eV. That puts (+1/0) 0.49 eV below HSE06's conduction-band bottom.", "At a charge of +1, with two unpaired electrons and 94% of the atoms' spin on one Ni, it has 1 N at 1.92 Å and 3 O at 1.93 to 2.34 Å, where Ag had 1 N at 2.15 Å and 1 O at 2.18 Å, and lies 0.6 Å off the site.", "At a charge of 0 and −1 at least one starting structure didn't settle, or rearranged the whole cell, and is left out. Where Ni has a partly filled d or f shell, its levels are less sure, since its structures and spins come from semilocal functionals, and a hybrid too can misplace such a shell.", "These further numbers aren't settled. By DD-RSH-CAM's own states, at +1, 0 and −1, (+1/0) lies 0.26 eV inside the conduction band. The energy of so spread an electron depends on the cell. At its one k-point, the perfect crystal's lowest empty level lies 0.63 eV above the conduction-band bottom, and the electron gains up to 0.35 eV by exchange with itself."]}, "run_times": {"this_property": ["Our DFT code, r²SCAN DFPT permittivity and Born charges with their ground state (16 atoms, 108 k-points, further k-points of its own for the field's response): 73 s on 16 vCPUs (AMD EPYC).", "Our DFT code, RPA@r²SCAN dielectric matrix at one q-point with its ground state (16 atoms, 4 k-points, 996 empty bands, 150 eV screening cutoff): 23 s on 16 vCPUs (AMD EPYC).", "Our DFT code, DD-RSH-CAM single point (16 atoms, 80 k-points): 1.8 min on 16 vCPUs (AMD EPYC).", "Our DFT code, r²SCAN single point (16 atoms, 50 k-points): 12 s on 4 vCPUs (AMD EPYC).", "Our DFT code, HSE06 single point (16 atoms, 80 k-points): 56 s on 16 vCPUs (AMD EPYC).", "Our DFT code, r²SCAN single point with band energies (16 atoms, 108 k-points, bands at 4 k-points): 10 s on 4 vCPUs (AMD EPYC).", "Our DFT code, r²SCAN DFPT Γ-point phonons, permittivity and Born charges with their ground state (16 atoms, 108 k-points, further k-points of its own for the field's response): 1.9 min on 16 vCPUs (AMD EPYC).", "pydefect, finite-size charge corrections, 31 runs: 2 to 4 s each on 4 vCPUs, summing to 76 s.", "Its runs, timed or not, include those on the perfect crystal, and the semilocal search for the defect's structures."]}}